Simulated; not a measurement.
{"step": "Rh(CH2CHCH2)(CO)2* → Rh(CO)2* + CH2CHCH2*", "covered_by": "Rh*, 32 in the cell, or 20.2 a nm²", "face": "MnP-type RhSi(011)", "about": "Part of a network of reactions for the thermal atomic layer deposition of RhSi on itself. The slab was cut from the crystal at rev-vdW-DF2's lattice (a = 5.570, b = 3.107, c = 6.393 Å), and is 7.0 Å thick, with its lowest 50% of atoms held and Si outermost. In rev-vdW-DF2 it had the lowest surface energy of 38 endings of 9 low-index faces that aren't polar, each in its smallest cell, at chemical potentials midway between those of the film's equilibria with its two neighbouring solids. In rev-vdW-DF2's tests of this slab with Cl, CO and an adatom, a finer k-mesh than the energies' moved an energy of adsorption by up to 0.02 eV (1.2%), and more held layers by 0.05 eV (3.8%), where the percentages are of those energies' mean size. The film is taken to be this form of the crystal, though it may grow in another, or be amorphous.", "method": "Plane-wave PAW DFT in our DFT code. rev-vdW-DF2 made the structures and vibrations, from starts that learned potentials proposed, and r²SCAN+rVV10, optB88-vdW and RPBE are single points on those structures. optB88-vdW is close kin to rev-vdW-DF2, so their agreement shows little. RPBE has no dispersion, so it binds large fragments too weakly, to the slab and to each other. A star marks what is adsorbed. Energies are electronic, with no zero-point energy unless they say so. PET-MAD ran with D3 dispersion. The slab is Rh48Si48, with its lowest 48 atoms held, in a cell of 1.58 nm² by 27.5 Å, with a dipole correction. Its k-mesh is 2×2 shifted for structures and 2×2 shifted for energies, which are extrapolated from a Gaussian smearing of 0.2 eV. Each energy had a search for lower electronic states. rev-vdW-DF2's also tested for a magnet, and the other methods have spin only where it found one. In a bond or a structure the slab's atoms are marked (s) and the layer's (l), and z is from the slab's highest atom under the layer alone. Atoms count as bonded within 1.22 times the sum of their covalent radii plus 0.1 Å, and hollows of different stacking aren't told apart. Wavenumbers are with the slab held still, so by the reduced mass the stretch of a bond to one of its atoms is too low, by up to about half where that atom is much the lighter. The layer is held still too, so the stretch of a heavy atom's bond to one of its light atoms can be several times too low. The layer serves as the surface. Its atoms stay near their places in the lowest arrangement found in which all touch the slab, and none of the slab's moves by over about 1.8 Å. Each energy is taken against that layer alone. Whatever the equation names is added to the whole layer. Whether such a layer would form, or last at a process's temperature, isn't tested here. Each reactant and product is at its lowest found, in a cell of its own with the whole layer.", "the_layer_alone_in_rev-vdW-DF2": {"copies_by_their_bonds": {"Rh to 4 Rh and 2 Si": 8, "Rh to 1 Rh and 2 Si": 8, "Rh to 1 Si": 8, "Rh to 1 Rh and 1 Si": 8}, "contacts_of_bonding_length_between_copies": {"Rh–Rh": 96}, "it_rebuilds_the_face": "It moves atoms of the slab by up to about 0.8 Å."}, "search": "The learned potential PET-MAD began 32 scans, and refined the lowest. DFT tried 1 of its lowest paths, and a lower one may exist. Moves between sites are taken to be faster than the step.", "known_errors": ["Against 15 barriers of small molecules on Ru, Rh, Ir and NiAl, derived from measurements (three are those of functionals that match molecular beams, one of them RPBE), the mean absolute error was 0.41 eV (46% of the mean size) in rev-vdW-DF2, 0.50 (55%) in r²SCAN+rVV10, 0.35 (39%) in optB88-vdW and 0.16 (18%) in RPBE. On average rev-vdW-DF2 put the 7 from the gas 0.56 eV (77%) too low, the 5 splittings on the surface 0.29 eV (31%) too low and the 3 recombinations 0.28 eV (22%) too high. In rev-vdW-DF2, 29 differences between them of over 0.2 eV (0.87 on average) were 58% off, and 86% had the right sign. So rev-vdW-DF2 missed our pass mark (0.2 eV and 25%, with differences under 50% off and 85% right in sign). RPBE met it. Trends between faces are barely tested. No measured case had a halogen, a precursor or a large ligand, or was on Mo or a silicide.", "In all 26 whole reactions that were checked against tabulated enthalpies (of metal halides, carbonyls and RuO₄), all four methods put the way from the gaseous precursor to the film too far uphill, by a mean 1.6 to 1.9 eV a molecule (47% to 57% of the mean size). Their spread doesn't show this error, and how it's shared among the steps is unknown.", "That check is of clean faces. Among spectators only two values were checked, water's binding among O on Ru and CO's barrier to burning among O on Rh (with 0.44 of a layer, against the measured 0.5), and the mean absolute error was 0.18 eV (20% of the mean size) in rev-vdW-DF2, 0.33 (37%) in r²SCAN+rVV10, 0.18 (21%) in optB88-vdW and 0.27 (30%) in RPBE. These are too few for a pass.", "A lower arrangement may exist. A fragment that is no step's reactant has seldom had such a start.", "Of 161 random states and tops on covered faces, a search twice as long from another seed found one lower by over 0.1 eV for 29 (18%), by 1.12 eV at most, and only a higher one for 25. It found one for 1 of the 2 that had none.", "In 14 random cases with no spin in the narrower cells, VASP's r²SCAN+rVV10 gave the saddles' heights over their two ends within 0.008 eV of this program's on average (1.0% of their mean size), and 0.04 eV at worst."], "outcome": "The top is a saddle that was converged on DFT's forces, with a negative curvature along its mode. DFT relaxations from its two sides gave the structures before and after it. Those could stop at 0.05 eV/Å, so either may be a shelf and no true minimum.", "top_above_the_reactants_eV": {"covered": {"rev-vdW-DF2": 0.21, "r²SCAN+rVV10": 0.24, "optB88-vdW": 0.16, "RPBE": -0.1, "range": "0.34 eV, 192% of their mean size (0.08 eV without RPBE)"}, "clean": {"rev-vdW-DF2": 0.15, "r²SCAN+rVV10": 0.16, "optB88-vdW": 0.06, "RPBE": -0.15}}, "top_above_the_free_molecule_eV": {"covered": {"rev-vdW-DF2": -4.37, "r²SCAN+rVV10": -5.01, "optB88-vdW": -4.31, "RPBE": -2.59, "range": "2.42 eV, 59% of their mean size (0.70 eV without RPBE)", "signs": "agree"}, "clean": {"rev-vdW-DF2": -2.68, "r²SCAN+rVV10": -2.99, "optB88-vdW": -2.68, "RPBE": -1.18}}, "rise_of_the_top_from_the_clean_face_eV": {"rev-vdW-DF2": -1.69, "r²SCAN+rVV10": -2.01, "optB88-vdW": -1.63, "RPBE": -1.41, "range": "0.60 eV, 36% of their mean size (0.38 eV without RPBE)", "signs": "agree"}, "rates": {"about": "By transition-state theory, at kT/h over the highest in free energy of the top and the two sides, with no tunnelling, diffusion or count of equivalent paths. Where two fragments meet, a constant is per site, and is to be multiplied by both coverages. The adsorbate's atoms vibrate harmonically on a rigid slab, with imaginary modes and those under 50 cm⁻¹ raised to that, which understates the entropy of what is loosely bound. They leave out the layer's own vibrations and the entropy of its arrangements. The products apart have no energy here, so no rise to them is counted.", "°C": [200, 300, 400], "forward": {"rev-vdW-DF2_zero_point_change_to_the_top_eV": -0.03, "rev-vdW-DF2_prefactor_over_the_top_at_300_°C_per_s": "6.7e+13", "log10_rate_constant_per_s": {"rev-vdW-DF2": [11.8, 12.2, 12.5], "r²SCAN+rVV10": [11.5, 12.0, 12.3], "optB88-vdW": [12.3, 12.6, 12.9], "RPBE": [13.0, 13.1, 13.1], "range": [1.5, 1.1, 0.8], "range_without_RPBE": [0.8, 0.6, 0.6]}}, "from_the_gas": {"about": "Of an ideal gas that is trapped at every collision, and then either leaves or takes this step, on 15 sites a nm².", "collisions_per_site_and_s_at_10_Pa": [5700.0, 5200.0, 4800.0], "log10_chance_per_collision": {"rev-vdW-DF2": [0.0, 0.0, 0.0], "r²SCAN+rVV10": [0.0, 0.0, 0.0], "optB88-vdW": [0.0, 0.0, 0.0], "RPBE": [0.0, 0.0, 0.0], "range": [0.0, 0.0, 0.0], "range_without_RPBE": [0.0, 0.0, 0.0]}}}, "in_rev-vdW-DF2": {"apart": {"Rh(CH2CHCH2)(CO)2*": "Rh to 4 Rh; C to 1 Rh (×2); C to 2 Rh; O to 1 Rh (×2)"}, "along_the_path": {"before": {"eV_against_the_top_on_the_structures_mesh": -0.04, "parting_Rh1–C7_Å": 2.22, "bonded": "Rh to 6 Rh; C to 1 Rh (×3); C to 2 Rh"}, "top": {"eV_against_the_top_on_the_structures_mesh": 0.0, "parting_Rh1–C7_Å": 2.38, "bonded": "Rh to 6 Rh; C to 1 Rh (×3); C to 2 Rh"}, "after": {"eV_against_the_top_on_the_structures_mesh": -0.11, "parting_Rh1–C7_Å": 3.19, "bonded": "Rh to 7 Rh; C to 1 Rh (×4); C to 2 Rh"}}, "at_the_top": {"bonds_to_the_slab_Å": {"Rh1–Rh(l)": [2.61, 2.74, 2.75, 2.76, 2.79, 2.9], "C2–Rh(l)": [2.17], "C5–Rh(l)": [2.13], "C10–Rh(l)": [2.03, 2.06], "C12–Rh(l)": [1.98]}, "own_bonds_Å": {"C2–C5": 1.42, "Rh1–C7": 2.38, "C5–C7": 1.44, "Rh1–C10": 2.17, "C10–O11": 1.2, "Rh1–C12": 1.99, "C12–O13": 1.18}, "bader_charge_e": -0.44, "bader_charges_e": {"Rh1": 0.22, "C2": -0.1, "C5": -0.07, "C7": -0.12, "C10": 0.7, "O11": -1.07, "C12": 0.81, "O13": -1.08}, "work_function_eV": {"the_layer_alone": 5.11, "with_it": 5.33}, "wavenumbers_cm-1": "76i 45 71 90 93 125 143 155 167 215 246 290 333 356 381 394 399 408 432 470 675 717 857 892 927 946 995 1178 1202 1367 1419 1460 1695 1809 3010 3013 3018 3104 3114", "structure_Å": "Rh1 0.00 0.00 3.10; C2 -3.68 -0.15 4.44; H3 -4.77 -0.08 4.43; H4 -3.27 -1.07 4.87; C5 -2.91 1.04 4.45; H6 -3.41 2.01 4.35; C7 -1.48 1.02 4.65; H8 -1.00 2.00 4.73; H9 -1.10 0.26 5.34; C10 -0.19 -1.98 3.98; O11 -0.45 -2.23 5.12; C12 1.39 0.88 4.23; O13 1.56 1.19 5.36; Rh(l) -1.02 1.82 1.29; Rh(l) 1.33 -0.75 0.99; Rh(l) -1.29 -2.33 2.28; Rh(l) 1.38 -2.53 2.81; Rh(l) 2.49 1.06 2.59; Rh(l) -2.68 0.14 2.54"}}, "notes": ["Where a top lies below the reactants or the products, the barrier is only the rise to the higher of those."], "doubts": ["Some of these results are doubtful; see the notes after them."], "notes_on_the_results": {"doubts": ["In rev-vdW-DF2 1 of 5 starts of Rh(CH2CHCH2)(CO)2* didn't stay as they were. The lowest of those moved an atom of the surface by 1.6 Å, 0.20 eV above the given state.", "On PET-MAD 15 of 112 starts of Rh(CH2CHCH2)(CO)2* broke up, so it may split as it lands. Its state is only the lowest that stayed whole.", "The top moves distant atoms of the slab or the layer by up to 0.7 Å, so its energy may include a change of the face itself."]}, "run_times": ["a search for a fragment's layers with the learned potential PET-MAD (132 atoms): 3,037 s on 16 vCPUs (AMD EPYC).", "anneals by molecular dynamics, and relaxations with a learned potential, and not DFT (128 atoms): 124 s on one shared H100.", "relaxations with a learned potential, and not DFT (128 atoms): 2 s on one shared H100.", "rev-vdW-DF2 relaxation of a slab in our DFT code, 5 runs (128 atoms): 249 to 654 s each on 16 vCPUs (AMD EPYC, Intel Xeon).", "rev-vdW-DF2 single point on a slab in our DFT code, with a search for lower electronic states, 4 runs (128 to 141 atoms): 83 to 1,294 s each on 16 vCPUs (AMD EPYC, Intel Xeon).", "a search for a fragment's poses with the learned potential PET-MAD (141 atoms): 2,339 s on 16 vCPUs (AMD EPYC).", "a search for a step's saddles with the learned potential PET-MAD (141 atoms): 1,850 s on 16 vCPUs (AMD EPYC).", "rev-vdW-DF2 search for a saddle and its ends in our DFT code, with the learned potential PET-MAD choosing the steps (141 atoms): 2,087 s on 16 vCPUs (Intel Xeon).", "r²SCAN+rVV10 single point on a slab in our DFT code, with a search for lower electronic states, 2 runs (128 to 141 atoms): 228 to 428 s each on 16 vCPUs (AMD EPYC, Intel Xeon).", "optB88-vdW single point on a slab in our DFT code, with a search for lower electronic states, 2 runs (128 to 141 atoms): 60 to 125 s each on 16 vCPUs (AMD EPYC, Intel Xeon).", "RPBE single point on a slab in our DFT code, with a search for lower electronic states, 2 runs (128 to 141 atoms): 65 to 79 s each on 16 vCPUs (Intel Xeon).", "rev-vdW-DF2 force constants of an adsorbate by finite differences in our DFT code, 3 runs (141 atoms): 1,203 to 2,519 s each on 16 vCPUs (Intel Xeon)."]}